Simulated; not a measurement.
{"formula": "Ni2Ga3", "space_group": "P-3m1", "property": "orbital make-up of the electronic states", "method": {"name": "r²SCAN, with Löwdin's projections of the states", "program": "our DFT code", "known_error": "In our tests on 61 crystals, our DFT code and VASP agreed within 0.05 eV on a centre and 1 point on a share nine times in ten, but another choice of orbitals often changes a share by 10 to 60% of itself, and typically moves a centre by 0.1 eV, or by 0.3 for an early metal's d and 0.7 for a metal's p."}, "notes": ["Our DFT code projects the states on free atoms' orbitals, made orthogonal by Löwdin's method, and our own script averages over energy, so counts and shares are approximate.", "A shell's centre is the mean energy of the middle 80% of its filled states, over all its element's atoms, and its marks are the means around their 10% and 90% points. Its count includes its share of the bonds, so a formally empty shell has one too.", "Energies are from the Fermi level, and states are counted down to −12 eV, or −17 for Ga 4s and Ga 4p. A shell may have gaps between its marks, so its centre is a mean and needn't be a level. Weight in a distant band can pull a mark far out, and the centre too.", "Densities of states are of both spins, and are converged to about 5%, except beside narrow peaks and in dips. Those at the Fermi level are averaged over about 0.1 eV, so beside a steep edge they take in its tail.", "The rest of the states lies in shells that aren't named, such as most elements' outer s, or in no orbital, as between the atoms. Most metals' empty p shells aren't projected on, so their neighbours' counts and shares take in part of that weight."], "structure": {"cell": {"a": 4.024, "c": 4.846}, "sites": [["Ni", "2d", "1/3", "2/3", 0.1419], ["Ga", "1a", 0, 0, 0], ["Ga", "2d", "1/3", "2/3", 0.6406]], "relaxed_in": "r²SCAN", "starting_structure": "a measured one from the Crystallography Open Database"}, "values": {"filled_shells": {"Ni 3d": {"electrons_per_atom": 8.9, "centre_eV": -2.28, "lower_mark_eV": -4.0, "upper_mark_eV": -1.1}, "Ga 4s": {"electrons_per_atom": 1.1, "centre_eV": -7.2, "lower_mark_eV": -10.4, "upper_mark_eV": -3.3}, "Ga 4p": {"electrons_per_atom": 2.2, "centre_eV": -4.2, "lower_mark_eV": -8.9, "upper_mark_eV": -1.0}}, "states_at_the_fermi_level_per_eV_per_atom": 0.26, "mean_states_per_eV_per_atom_in_ranges_from_the_fermi_level": {"−1.5 to 0 eV": 0.57, "−0.3 to 0 eV": 0.26, "0 to 0.3 eV": 0.25, "0 to 1.5 eV": 0.24}, "shares_at_the_fermi_level_percent": {"Ni 3d": 49, "Ga 4p": 38, "Ga 4s": 7, "the rest": 6}, "states_at_the_fermi_level_per_eV_per_atom_of_its_element": {"Ni 3d": 0.32, "Ga 4s": 0.03, "Ga 4p": 0.16}}, "ground_state": {"method": "r²SCAN", "program": "our DFT code", "energy_above_hull_meV_per_atom": 0, "magnetic_order": "none"}, "notes_on_the_results": {"notes": ["Within 1.5 eV of the Fermi level the density of states, per eV and atom and averaged over about 0.1 eV, is highest (0.97) at the lower end of that range. Within 1.5 eV of the Fermi level it is lowest (0.19) at +1.00 eV."]}, "run_times": {"this_property": ["Our DFT code, r²SCAN single point with density of states (5 atoms, 800 k-points, 5,054-point k-mesh for the density of states): 21 s on 4 vCPUs (AMD EPYC)."]}}